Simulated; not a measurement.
{"formula": "LiB6C", "space_group": "Amm2", "property": "dielectric response", "method": {"name": "r²SCAN perturbation theory, at 0 K", "program": "dft", "known_error": "In our tests against measurements, in r²SCAN, electronic permittivities of main-group and closed-shell compounds were typically 4% too high (65 crystals), and static ones under 20 were 4% off (85, mostly measured at room temperature)."}, "notes": ["The indices and the reflectance, at normal incidence, hold well below the gap and above the vibrations, and the polarisability is by Clausius and Mossotti's relation. A single permittivity is a mean over directions, and the single index and the reflectance follow from the mean electronic permittivity. The principal indices are listed lowest first, and the birefringence is their spread.", "Tensors have x along a and y in the plane of a and b, and a Born tensor is that of the atom at its site's listed position, with a row for each direction of the field. An element's sites are numbered in the structure's order.", "The listed frequencies are harmonic, at Γ and transverse, with each degenerate set given once. Stability away from Γ wasn't calculated.", "The static permittivity is for a cell that keeps its shape, so it leaves out any part from a piezoelectric strain.", "The remaining notes are on the crystal's structure and ground state.", "The gap in r²SCAN is typically 20 to 30% too narrow, by our tests."], "caution": "Some of these results are doubtful; see the notes after them.", "values": {"static_permittivity": 8.45, "electronic_permittivity": 7.1, "ionic_permittivity": 1.35, "refractive_index": 2.66, "principal_refractive_indices": [2.45, 2.601, 2.92], "birefringence": 0.469, "reflectance_below_the_gap": 0.206, "electronic_polarisability_Å3_per_formula_unit": 9.51, "static_permittivity_tensor": [[10.8, 0, 0], [0, 7.02, 0], [0, 0, 7.47]], "electronic_permittivity_tensor": [[8.52, 0, 0], [0, 6.0, 0], [0, 0, 6.77]], "born_charges_e": [{"site": "Li", "mean": 1.16, "tensor": [[1.21, 0, 0], [0, 1.36, -0.28], [0, -0.22, 0.9]]}, {"site": "B1", "mean": 0.06, "tensor": [[0.05, 0, 0.17], [0, -0.11, 0], [0.25, 0, 0.24]]}, {"site": "B2", "mean": 0.19, "tensor": [[0.18, 0, -0.22], [0, 0.01, 0], [-0.31, 0, 0.39]]}, {"site": "B3", "mean": -0.11, "tensor": [[-0.48, 0, 0], [0, 0.23, -0.16], [0, -0.21, -0.07]]}, {"site": "B4", "mean": -0.16, "tensor": [[-0.57, 0, 0], [0, 0.19, 0.23], [0, 0.23, -0.1]]}, {"site": "B5", "mean": -0.3, "tensor": [[0.03, 0, 0], [0.13, -0.49, 0.01], [-0.01, -0.02, -0.42]]}, {"site": "C", "mean": -0.55, "tensor": [[-0.46, 0, -0.1], [0, -0.69, 0], [0.02, 0, -0.51]]}], "infrared_active_frequencies_cm-1": [291, 324, 349, 471, 491, 496, 498, 512, 530, 531, 615, 661, 663, 691, 704, 707, 734, 744, 776, 780, 791, 820, 824, 844, 854, 902, 935, 937, 946, 1003, 1012, 1047, 1049, 1153, 1205, 1501], "permittivity_that_each_adds": [0.74, 0.14, 0.05, 0.1, 0.04, 0.0, 0.04, 0.01, 0.02, 0.02, 0.09, 0.0, 0.0, 0.01, 0.0, 0.0, 0.0, 0.02, 0.0, 0.02, 0.0, 0.02, 0.0, 0.0, 0.0, 0.0, 0.0, 0.01, 0.0, 0.0, 0.0, 0.01, 0.0, 0.01, 0.0, 0.0], "other_optical_frequencies_cm-1": [265, 478, 521, 587, 658, 668, 783, 800, 868], "highest_polar_longitudinal_frequency_cm-1": 1501}, "structure": {"cell": {"a": 4.693, "b": 8.987, "c": 5.635}, "sites": [["Li", "4d", 0, 0.206, 0], ["B", "4c", 0.3171, 0, 0.0634], ["B", "4c", 0.3166, 0, 0.578], ["B", "4e", 0.5, 0.1694, 0.158], ["B", "4e", 0.5, 0.169, 0.4829], ["B", "8f", 0.1937, 0.0978, 0.3214], ["C", "4c", 0.146, 0, 0.8194]], "relaxed_in": "r²SCAN", "starting_structure": "a calculated one from the Materials Project"}, "ground_state": {"method": "r²SCAN", "program": "dft", "energy_above_hull_meV_per_atom": 0, "magnetic_order": "none"}, "notes_on_the_results": {"notes": ["The k-mesh may be coarse for the vibrations. It wasn't refined further, since a small error in their forces would change the static permittivity by under 4%.", "Of the 1.35 that the ions add to the mean permittivity, 0.74 comes from the vibration at 291 cm⁻¹ (kinetic energy 91% Li) and 0.14 from that at 324 cm⁻¹ (94% Li). The polar vibrations' mean frequency, weighted by what each adds and taken over inverse squares, is 338 cm⁻¹.", "The lowest optical vibration's kinetic energy is 98% Li, and the highest one's 97% C."]}, "run_times": {"this_property": ["r²SCAN DFPT Γ-point phonons, permittivity and Born charges with their ground state (16 atoms, 120 k-points, further k-points of its own for the field's response): 23 s on 16 vCPUs (AMD EPYC)."]}}